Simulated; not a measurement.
{"formula": "CsRb3Np2S6", "space_group": "C2/m", "property": "Mössbauer parameters", "of": {"nucleus": "237Np"}, "method": {"name": "r²SCAN+rVV10", "program": "dft", "known_error": "In our tests its isomer shifts missed 6 measured ones by 6 mm/s on average, of a range of 92."}, "notes": ["The parameters are for atoms at rest. They are calculated with harder PAW data than usual. Velocities are for the γ ray of 59.54 keV. The coupling is eQVzz, for the ground level's tabulated quadrupole moment Q of +3886 mb (Stone, IAEA, INDC(NDS)-0833, 2021).", "The isomer shift is against NpAl₂, from the density at the nucleus by a straight line that is fitted to the measured shifts of 6 sites. So few sites, of which only one is in a metal, make the known error itself unsure. The one of Np(VI) was missed by 16 mm/s when it was left out of the fit. We haven't compared this nucleus's calculated couplings with measured ones.", "Spin–orbit coupling is left out, which can move the gradients at and beside Np. In our tests it moved some heavy elements' by next to nothing, and Bi's in Bi₂Se₃ by over half.", "The gradients are those of the magnetic state, whose order, uneven filling of the orbitals or slight distortion can give a site a gradient or an asymmetry that the structure's symmetry forbids.", "The remaining notes are on the crystal's structure and ground state.", "A partly filled 5f shell has several states in r²SCAN, and a calculation can end in one that is up to 0.1 eV per atom above the lowest, with another gap and another ranking of the magnetic orders.", "The ground state's moments on neptunium are the spins alone, without the orbital moments that spin–orbit coupling brings. The real moments on neptunium, and their order, may be quite different, or they may vanish.", "r²SCAN puts the filled 5f levels of neptunium too high and the empty ones too low, so the real gap may be much wider than r²SCAN's.", "With spin–orbit coupling a gap in r²SCAN+rVV10 is usually too narrow, so it needn't be nearer the real one than the gap without.", "r²SCAN+rVV10 can choose the wrong magnetic order, or give one to a crystal that really has none."], "values": {"sites": {"Np": {"isomer_shift_mm_per_s": -2, "quadrupole_coupling_mm_per_s": null}}}, "structure": {"cell": {"a": 19.477, "b": 4.197, "c": 9.259, "beta": 103.68}, "sites": [["Cs", "2a", 0, 0, 0], ["Rb", "2c", 0, 0, 0.5], ["Rb", "4i", 0.3471, 0, 0.1623], ["Np", "4i", 0.3265, 0, 0.6584], ["S", "4i", 0.1802, 0, 0.1523], ["S", "4i", 0.181, 0, 0.5507], ["S", "4i", 0.4603, 0, 0.7172]], "relaxed_in": "r²SCAN+rVV10", "starting_structure": "a calculated one from the Alexandria database"}, "ground_state": {"method": "r²SCAN+rVV10", "program": "dft", "energy_above_hull_meV_per_atom": 44, "magnetic_order": "antiferromagnetic"}, "notes_on_the_results": {"notes": ["At Np the calculation gives a quadrupole coupling eQVzz of +29.33 mm/s, from Vzz = +15.0 at 84° to its shortest bond (to S) and η = 0.56, with Vzz in 10²¹ V/m².", "No quadrupole coupling is given as a value, since the f shell may be partly filled, and this calculation can't be relied on for which of its orbitals are filled.", "No hyperfine field is given, since at Np it usually comes mostly from the 5f electrons' orbital moment, which needs spin–orbit coupling."]}, "run_times": {"this_property": ["r²SCAN+rVV10 single point with electric field gradients (24 atoms, 60 k-points, spin-polarised, 800 eV cutoff): 27 min on 32 vCPUs (Intel Xeon)."]}}